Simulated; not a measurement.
{"series": "Wet etching of Si(NH₂)₂F–NHSiH₃, with 3 further water molecules", "what_changes": "the etchant", "about": "These values are gathered from the members' own records, and the series may have further members that aren't given here. A pair of members is compared in the methods that have both. The methods disagree on it if two put it in opposite orders, each by more than any stated margin, and it's otherwise too close to tell if one is within that margin. Signs are counted likewise. A percentage is null where the mean size is within the margin. Agreement between methods doesn't show that they're right.", "quantities": [{"quantity": "the free-energy barrier at 25 °C, in kJ/mol, as the largest rise from the separate reactants, their complex or an intermediate", "methods_and_checks": ["Each cluster is a free molecule, whose name gives the bond that breaks after a dash, or as atoms 1 and 2 of its SMILES, and one step's rate isn't a film's etch rate. The functionals' values are def2-TZVPD single points by PySCF 2.15.1, in SMD water unless another continuum is named, on B3LYP-D4's structures, which a learned potential proposed, and with B3LYP-D4's vibrations. Any CCSD(T) is Psi4 1.11's DLPNO, with MP2's correction to the basis limit and ωB97M-V's solvation. The separate reactants are the cluster alone, and the etchant with its waters, each at 1 mol/L but for water, which is pure. Every method's barrier is along the path whose top is the lowest found by ωB97M-V, though it may start from a minimum beside that path, and every method's highest free energy is on that same path, which needn't be the lowest by the other methods. These calculations missed their check against measurements. ωB97M-V's barriers are 13 kJ/mol (17%) off on average for molecules in water, and order 49 of 53 clearly different pairs rightly, but its differences are about as far off as the measured ones are large. Against films' etch rates it's 27 kJ/mol (30%) off for Si, Ge and their compounds, and 44 (54%) too low for metals' oxides. It orders only 24 of 35 clear pairs of films rightly, and wrongly makes nitride faster than silica in dilute HF, and Ge slower than Si in H₂O₂.", {"for": ["OH⁻", "H₃O⁺ (hydrolysis)", "water, helped by HF", "water, helped by F⁻", "water, helped by H₂PO₄⁻", "water, helped by NH₃", "water, helped by NH₄⁺", "water, helped by ethylenediamine", "OH⁻ with N(CH₃)₄⁺", "water, helped by acetic acid"], "about": "Water's own path also runs in such a bath, so a barrier above water's doesn't mean that this etchant slows the step."}, {"for": ["two HF", "HF with H₃O⁺", "F⁻ with NH₄⁺", "HF with HCl", "HF with acetic acid", "HF with H₃PO₄", "H₃PO₄ with H₃O⁺", "H₂SO₄", "HCl", "OH⁻ with N(CH₃)₄⁺"], "about": "The etchant's parts start together, and the cost of bringing them together from a dilute bath is left out."}]}, {"quantity": "the path's highest free energy above the separate reactants at 25 °C, in kJ/mol", "methods_and_checks": ["Each cluster is a free molecule, whose name gives the bond that breaks after a dash, or as atoms 1 and 2 of its SMILES, and one step's rate isn't a film's etch rate. The functionals' values are def2-TZVPD single points by PySCF 2.15.1, in SMD water unless another continuum is named, on B3LYP-D4's structures, which a learned potential proposed, and with B3LYP-D4's vibrations. Any CCSD(T) is Psi4 1.11's DLPNO, with MP2's correction to the basis limit and ωB97M-V's solvation. The separate reactants are the cluster alone, and the etchant with its waters, each at 1 mol/L but for water, which is pure. Every method's barrier is along the path whose top is the lowest found by ωB97M-V, though it may start from a minimum beside that path, and every method's highest free energy is on that same path, which needn't be the lowest by the other methods. These calculations missed their check against measurements. ωB97M-V's barriers are 13 kJ/mol (17%) off on average for molecules in water, and order 49 of 53 clearly different pairs rightly, but its differences are about as far off as the measured ones are large. Against films' etch rates it's 27 kJ/mol (30%) off for Si, Ge and their compounds, and 44 (54%) too low for metals' oxides. It orders only 24 of 35 clear pairs of films rightly, and wrongly makes nitride faster than silica in dilute HF, and Ge slower than Si in H₂O₂.", {"for": ["OH⁻", "H₃O⁺ (hydrolysis)", "water, helped by HF", "water, helped by F⁻", "water, helped by H₂PO₄⁻", "water, helped by NH₃", "water, helped by NH₄⁺", "water, helped by ethylenediamine", "OH⁻ with N(CH₃)₄⁺", "water, helped by acetic acid"], "about": "Water's own path also runs in such a bath, so a barrier above water's doesn't mean that this etchant slows the step."}, {"for": ["two HF", "HF with H₃O⁺", "F⁻ with NH₄⁺", "HF with HCl", "HF with acetic acid", "HF with H₃PO₄", "H₃PO₄ with H₃O⁺", "H₂SO₄", "HCl", "OH⁻ with N(CH₃)₄⁺"], "about": "The etchant's parts start together, and the cost of bringing them together from a dilute bath is left out."}], "members": [{"member": "water", "ωB97M-V": 64.3, "PBE0-D3(BJ)": 51.1, "r²SCAN-D4": 40.4, "LC-ωPBE-D3(BJ)": 58.6, "CCSD(T)": 74.7, "ωB97M-V in C-PCM": 69.1}, {"member": "OH⁻", "ωB97M-V": 51.5, "PBE0-D3(BJ)": 53.9, "r²SCAN-D4": 47.8, "LC-ωPBE-D3(BJ)": 57.3, "CCSD(T)": 57.1, "ωB97M-V in C-PCM": 50.8}, {"member": "H₃O⁺ (hydrolysis)", "ωB97M-V": 12.1, "PBE0-D3(BJ)": 9.5, "r²SCAN-D4": 9.9, "LC-ωPBE-D3(BJ)": 14.4, "CCSD(T)": 12.0, "ωB97M-V in C-PCM": 5.2}, {"member": "HF", "ωB97M-V": 25.1, "PBE0-D3(BJ)": 26.7, "r²SCAN-D4": 20.7, "LC-ωPBE-D3(BJ)": 24.3, "CCSD(T)": 32.2, "ωB97M-V in C-PCM": 33.4}, {"member": "F⁻", "ωB97M-V": 71.7, "PBE0-D3(BJ)": 73.7, "r²SCAN-D4": 67.9, "LC-ωPBE-D3(BJ)": 74.5, "CCSD(T)": 79.0, "ωB97M-V in C-PCM": 71.0}, {"member": "HF₂⁻", "ωB97M-V": 48.2, "PBE0-D3(BJ)": 48.9, "r²SCAN-D4": 38.6, "LC-ωPBE-D3(BJ)": 50.7, "CCSD(T)": 58.5, "ωB97M-V in C-PCM": 57.4}, {"member": "two HF", "ωB97M-V": 8.7, "PBE0-D3(BJ)": 14.5, "r²SCAN-D4": 5.9, "LC-ωPBE-D3(BJ)": 13.1, "ωB97M-V in C-PCM": 13.4}, {"member": "H₂F₃⁻", "ωB97M-V": 34.8, "PBE0-D3(BJ)": 37.9, "r²SCAN-D4": 24.7, "LC-ωPBE-D3(BJ)": 38.7, "ωB97M-V in C-PCM": 50.3}, {"member": "HF with H₃O⁺", "ωB97M-V": -6.3, "PBE0-D3(BJ)": -4.2, "r²SCAN-D4": -7.2, "LC-ωPBE-D3(BJ)": -3.7, "CCSD(T)": -5.2, "ωB97M-V in C-PCM": -11.6}, {"member": "F⁻ with NH₄⁺", "ωB97M-V": 43.4, "PBE0-D3(BJ)": 44.4, "r²SCAN-D4": 39.1, "LC-ωPBE-D3(BJ)": 49.0, "ωB97M-V in C-PCM": 46.4}, {"member": "HF with HCl", "ωB97M-V": -13.3, "PBE0-D3(BJ)": -7.9, "r²SCAN-D4": -12.3, "LC-ωPBE-D3(BJ)": -10.9, "ωB97M-V in C-PCM": -11.4}, {"member": "HF with acetic acid", "ωB97M-V": 8.2, "PBE0-D3(BJ)": 9.3, "r²SCAN-D4": 3.6, "LC-ωPBE-D3(BJ)": 5.9, "ωB97M-V in C-PCM": 14.3}, {"member": "HF with H₃PO₄", "ωB97M-V": 18.0, "PBE0-D3(BJ)": 8.4, "r²SCAN-D4": 5.7, "LC-ωPBE-D3(BJ)": 13.2, "ωB97M-V in C-PCM": 26.0}, {"member": "water, helped by HF", "ωB97M-V": 28.9, "PBE0-D3(BJ)": 32.4, "r²SCAN-D4": 25.4, "LC-ωPBE-D3(BJ)": 29.1, "ωB97M-V in C-PCM": 42.0}, {"member": "water, helped by F⁻", "ωB97M-V": 79.3, "LC-ωPBE-D3(BJ)": 84.5, "ωB97M-V in C-PCM": 77.9}, {"member": "H₃PO₄", "ωB97M-V": 10.2, "PBE0-D3(BJ)": 7.3, "r²SCAN-D4": 5.3, "LC-ωPBE-D3(BJ)": 6.5, "CCSD(T)": 16.4, "ωB97M-V in C-PCM": 16.2}, {"member": "H₃PO₄ with H₃O⁺", "ωB97M-V": -1.7, "PBE0-D3(BJ)": -4.4, "r²SCAN-D4": -4.8, "LC-ωPBE-D3(BJ)": 0.2, "ωB97M-V in C-PCM": 7.9}, {"member": "water, helped by H₂PO₄⁻", "ωB97M-V": 37.9, "PBE0-D3(BJ)": 34.2, "r²SCAN-D4": 32.3, "LC-ωPBE-D3(BJ)": 37.6, "ωB97M-V in C-PCM": 39.3}, {"member": "H₂SO₄", "ωB97M-V": -3.3, "PBE0-D3(BJ)": -5.2, "r²SCAN-D4": -4.1, "LC-ωPBE-D3(BJ)": -2.4, "ωB97M-V in C-PCM": -13.7}, {"member": "HCl", "ωB97M-V": 9.4, "PBE0-D3(BJ)": 16.5, "r²SCAN-D4": 13.3, "LC-ωPBE-D3(BJ)": 11.4, "CCSD(T)": 10.5, "ωB97M-V in C-PCM": 9.2}, {"member": "NH₃", "ωB97M-V": 72.7, "PBE0-D3(BJ)": 74.0, "r²SCAN-D4": 66.7, "LC-ωPBE-D3(BJ)": 73.5, "CCSD(T)": 81.5, "ωB97M-V in C-PCM": 84.2}, {"member": "water, helped by NH₃", "ωB97M-V": 48.6, "PBE0-D3(BJ)": 46.6, "r²SCAN-D4": 41.6, "LC-ωPBE-D3(BJ)": 49.8, "ωB97M-V in C-PCM": 57.0}, {"member": "water, helped by NH₄⁺", "ωB97M-V": 54.2, "PBE0-D3(BJ)": 46.8, "r²SCAN-D4": 41.8, "LC-ωPBE-D3(BJ)": 57.3, "ωB97M-V in C-PCM": 60.6}, {"member": "water, helped by ethylenediamine", "ωB97M-V": 45.1, "PBE0-D3(BJ)": 46.8, "r²SCAN-D4": 43.8, "LC-ωPBE-D3(BJ)": 48.7, "ωB97M-V in C-PCM": 43.6}, {"member": "OH⁻ with N(CH₃)₄⁺", "ωB97M-V": 42.1, "PBE0-D3(BJ)": 46.0, "r²SCAN-D4": 41.6, "LC-ωPBE-D3(BJ)": 46.9, "ωB97M-V in C-PCM": 41.2}, {"member": "NH₂O⁻", "ωB97M-V": 53.1, "PBE0-D3(BJ)": 53.4, "r²SCAN-D4": 49.7, "LC-ωPBE-D3(BJ)": 58.3, "ωB97M-V in C-PCM": 47.8}, {"member": "NH₂OH, by its O", "ωB97M-V": 41.8, "PBE0-D3(BJ)": 41.5, "r²SCAN-D4": 38.2, "LC-ωPBE-D3(BJ)": 44.0, "ωB97M-V in C-PCM": 47.7}, {"member": "HO₂⁻, keeping its O–O bond", "ωB97M-V": 49.4, "PBE0-D3(BJ)": 49.8, "r²SCAN-D4": 42.3, "LC-ωPBE-D3(BJ)": 57.6, "ωB97M-V in C-PCM": 51.2}, {"member": "H₂O₂, keeping its O–O bond", "ωB97M-V": 52.4, "PBE0-D3(BJ)": 42.2, "r²SCAN-D4": 34.5, "LC-ωPBE-D3(BJ)": 46.0, "ωB97M-V in C-PCM": 64.3}, {"member": "acetic acid", "ωB97M-V": 30.6, "PBE0-D3(BJ)": 32.0, "r²SCAN-D4": 28.4, "LC-ωPBE-D3(BJ)": 29.7, "ωB97M-V in C-PCM": 44.4}, {"member": "water, helped by acetic acid", "ωB97M-V": 32.3, "PBE0-D3(BJ)": 34.1, "r²SCAN-D4": 28.2, "LC-ωPBE-D3(BJ)": 34.6, "ωB97M-V in C-PCM": 38.2}]}, {"quantity": "the free energy of the whole reaction with the neutral reagent, between separate molecules with no explicit water at 25 °C, in kJ/mol", "methods_and_checks": ["Each cluster is a free molecule, whose name gives the bond that breaks after a dash, or as atoms 1 and 2 of its SMILES, and one step's rate isn't a film's etch rate. The functionals' values are def2-TZVPD single points by PySCF 2.15.1, in SMD water unless another continuum is named, on B3LYP-D4's structures, which a learned potential proposed, and with B3LYP-D4's vibrations. Any CCSD(T) is Psi4 1.11's DLPNO, with MP2's correction to the basis limit and ωB97M-V's solvation. The separate reactants are the cluster alone, and the etchant with its waters, each at 1 mol/L but for water, which is pure.", "Against eight measured equilibria, ωB97M-V's net reactions are 28 kJ/mol (109%) too favourable for the four in which HF replaces a borate's OH, and 6 (47%) off on average for the rest.", {"for": ["HF"], "about": "Against the NBS tables (Wagman et al., J. Phys. Chem. Ref. Data 11, Suppl. 2, 1982), ωB97M-V in SMD hydrates a lone HF 14 kJ/mol (43%) too weakly, and a water 4 kJ/mol (16%) too strongly, which by itself makes the side with HF too high."}], "members": [{"member": "water", "ωB97M-V": -39.7, "PBE0-D3(BJ)": -36.4, "r²SCAN-D4": -41.8, "LC-ωPBE-D3(BJ)": -35.8, "CCSD(T)": -38.2, "ωB97M-V in C-PCM": -43.9}, {"member": "HF", "ωB97M-V": -77.1, "PBE0-D3(BJ)": -72.6, "r²SCAN-D4": -81.5, "LC-ωPBE-D3(BJ)": -72.2, "CCSD(T)": -76.4, "ωB97M-V in C-PCM": -78.3}, {"member": "H₃PO₄", "note": "The form of N[Si](N)(F)OP(=O)(O)O that is used has NH₃(Si) and O(P) in place of the named form's NH₂(Si) and OH(P), since none was found that is clearly lower by ωB97M-V.", "ωB97M-V": -40.1, "PBE0-D3(BJ)": -42.3, "r²SCAN-D4": -47.0, "LC-ωPBE-D3(BJ)": -41.7, "CCSD(T)": -40.8, "ωB97M-V in C-PCM": -34.5}, {"member": "H₂SO₄", "note": "The form of N[Si](N)(F)OS(=O)(=O)O that is used has NH₃(Si) and O(S) in place of the named form's NH₂(Si) and OH(S), since none was found that is clearly lower by ωB97M-V.", "ωB97M-V": -80.0, "PBE0-D3(BJ)": -80.2, "r²SCAN-D4": -86.1, "LC-ωPBE-D3(BJ)": -81.3, "CCSD(T)": -80.8, "ωB97M-V in C-PCM": -73.6}, {"member": "HCl", "ωB97M-V": -33.0, "PBE0-D3(BJ)": -34.9, "r²SCAN-D4": -35.5, "LC-ωPBE-D3(BJ)": -30.8, "CCSD(T)": -31.5, "ωB97M-V in C-PCM": -30.9}, {"member": "NH₃", "ωB97M-V": 7.8, "PBE0-D3(BJ)": 8.9, "r²SCAN-D4": 8.9, "LC-ωPBE-D3(BJ)": 8.8, "CCSD(T)": 9.7, "ωB97M-V in C-PCM": 8.5}, {"member": "NH₂OH, by its O", "ωB97M-V": -25.5, "PBE0-D3(BJ)": -20.6, "r²SCAN-D4": -27.9, "LC-ωPBE-D3(BJ)": -20.2, "CCSD(T)": -24.9, "ωB97M-V in C-PCM": -26.7}, {"member": "H₂O₂, keeping its O–O bond", "ωB97M-V": -17.9, "PBE0-D3(BJ)": -13.3, "r²SCAN-D4": -22.1, "LC-ωPBE-D3(BJ)": -12.0, "CCSD(T)": -17.3, "ωB97M-V in C-PCM": -21.9}, {"member": "acetic acid", "ωB97M-V": -17.5, "PBE0-D3(BJ)": -13.2, "r²SCAN-D4": -18.6, "LC-ωPBE-D3(BJ)": -13.6, "CCSD(T)": -17.0, "ωB97M-V in C-PCM": -20.7}], "agreement": {"margin": 4.0, "all methods": {"on_each_member's_sign": {"agree": 9, "disagree": 0}, "on_each_pair's_order": {"agree": 31, "disagree": 2, "too_close_to_tell": 3}}, "PBE0-D3(BJ) against ωB97M-V": {"on_each_member's_sign": {"agree": 9, "disagree": 0}, "on_each_pair's_order": {"agree": 32, "disagree": 0, "too_close_to_tell": 4}, "mean_difference": 2.04, "mean_absolute_difference_as_percent_of_the_mean_size": 8.0, "mean_absolute_difference_in_changes_between_members_as_percent_of_their_mean_size": 10.3}, "r²SCAN-D4 against ωB97M-V": {"on_each_member's_sign": {"agree": 9, "disagree": 0}, "on_each_pair's_order": {"agree": 33, "disagree": 0, "too_close_to_tell": 3}, "mean_difference": -3.18, "mean_absolute_difference_as_percent_of_the_mean_size": 9.1, "mean_absolute_difference_in_changes_between_members_as_percent_of_their_mean_size": 9.1}, "LC-ωPBE-D3(BJ) against ωB97M-V": {"on_each_member's_sign": {"agree": 9, "disagree": 0}, "on_each_pair's_order": {"agree": 33, "disagree": 0, "too_close_to_tell": 3}, "mean_difference": 2.69, "mean_absolute_difference_as_percent_of_the_mean_size": 8.9, "mean_absolute_difference_in_changes_between_members_as_percent_of_their_mean_size": 10.1}, "CCSD(T) against ωB97M-V": {"on_each_member's_sign": {"agree": 9, "disagree": 0}, "on_each_pair's_order": {"agree": 33, "disagree": 0, "too_close_to_tell": 3}, "mean_difference": 0.644, "mean_absolute_difference_as_percent_of_the_mean_size": 2.6, "mean_absolute_difference_in_changes_between_members_as_percent_of_their_mean_size": 3.3}, "ωB97M-V in C-PCM against ωB97M-V": {"on_each_member's_sign": {"agree": 9, "disagree": 0}, "on_each_pair's_order": {"agree": 32, "disagree": 0, "too_close_to_tell": 4}, "mean_difference": 0.111, "mean_absolute_difference_as_percent_of_the_mean_size": 8.4, "mean_absolute_difference_in_changes_between_members_as_percent_of_their_mean_size": 14.2}}}]}